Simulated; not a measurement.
{"formula": "Ag2SeO4", "space_group": "I-42m", "property": "lattice thermal conductivity", "of": {"temperature_K": 300}, "method": {"name": "the phonons' Boltzmann equation with three-phonon, four-phonon and isotope scattering, and wave-like tunnelling between branches, on forces from r²SCAN", "program": "The DFT code, phono3py 4.13 and FourPhonon 1.3, with our own scripts for the force constants", "known_error": "In our tests near 300 K, some in PBEsol, crystals that were too anharmonic for this method or had imaginary modes came out at 0.3 to 4 times the measured value."}, "notes": ["The crystal is taken as perfectly ordered, and any mixing of its elements on one kind of site, as in a solid solution, would usually lower the conductivity, and greatly if their masses differ widely.", "Wavevectors q are in the reciprocal axes of the conventional cell.", "The remaining notes are on the crystal's structure and ground state.", "r²SCAN puts Cu's and Ag's filled d levels too high, so such a compound's gap is typically 0.8 to 1.5 eV too narrow, and can close."], "caution": "Some of these results are doubtful; see the notes after them.", "structure": {"cell": {"a": 6.122, "c": 5.948}, "sites": [["Ag", "4d", 0, 0.5, 0.25], ["Se", "2a", 0, 0, 0], ["O", "8i", 0.1587, 0.1587, 0.1558]], "relaxed_in": "r²SCAN", "starting_structure": "a calculated one from the Alexandria database"}, "values": {"conductivity_W_per_m_K": null}, "ground_state": {"method": "r²SCAN", "program": "dft", "energy_above_hull_meV_per_atom": 29, "magnetic_order": "none"}, "notes_on_the_results": {"notes": ["The conductivity isn't settled, since at 300 K the calculated widths of its phonons are on average 23.6% of their frequencies, counting none as over 100%, and we trust this perturbation theory only up to 8%. Without four-phonon scattering, whose calculated rates are unsure once they are so high, the mean width would be 8.1%. The fitted force constants give no imaginary phonon.", "The solution itself came to 0.75 W/(m K), as a mean over directions. That and the figures below may be far off, and count as no values. In our tests, crystals that were too anharmonic mostly came out at 0.4 to 0.9 times their measured conductivities, but CuI at 4 times. The force constants were fitted to the forces in 148 randomly displaced supercells, with Born charges found by perturbation theory with r²SCAN.", "By direction, the solution came to 0.85 W/(m K) in the plane of a and b, and 0.57 along c.", "The heat capacity is 2.08 MJ/(m³ K). In displacements as large as classical thermal motion's, the cubic forces are 18% of the harmonic ones. The strongest bonds set that figure, which says little of a loosely held atom. Over all the modes, most of which carry little heat, the phonons' widths are on average 23.6% of their frequencies, and would be 8.1% without four-phonon scattering. Four-phonon collisions make 39% of the scattering of those that carry the heat.", "Half of the heat is carried by phonons below 38 cm⁻¹, and nine tenths below 218, in a spectrum that reaches 855 and whose widest gap runs from 447 to 790. Half is carried by free paths of over 1.9 nm, in modes that hold 2.5% of the heat capacity. Half is carried by phonons that are faster than 1.6 km/s, and half by those that live longer than 1.2 ps. These medians follow whichever modes still carry the heat, so more scattering can raise them.", "By frequency, in steps of 50 cm⁻¹ from zero, the shares of the heat are 64, 14, 6, 5, 4, 1, 0 and 3%, with 3% above 400. By branch, counted from the lowest at each wavevector, the first 6 carry 23, 26, 18, 6, 1 and 1%, and the other 15 together 25%.", "These are the 8 modes with the largest shares of the heat on this mesh of 1,782 wavevectors, each with its number of equivalent wavevectors, its frequency, speed and lifetime, and their joint share: branch 3 at q = (1/9, 0, 1/11), ×8, 29 cm⁻¹, 4.2 km/s, 3.4 ps, 3.9%; branch 1 at q = (1/9, 0, 0), ×4, 5 cm⁻¹, 1.2 km/s, 41 ps, 2.5%; branch 3 at q = (1/9, 0, 0), ×4, 27 cm⁻¹, 4.5 km/s, 2.9 ps, 2.5%; branch 2 at q = (1/9, 0, 0), ×4, 7 cm⁻¹, 1.1 km/s, 50 ps, 2.4%; branch 2 at q = (1/9, 1/9, 1/11), ×8, 17 cm⁻¹, 1.9 km/s, 6.8 ps, 1.5%; branch 2 at q = (2/9, 1/9, 1/11), ×16, 24 cm⁻¹, 2.0 km/s, 3.7 ps, 1.5%; branch 3 at q = (1/9, 1/9, 1/11), ×8, 38 cm⁻¹, 3.9 km/s, 1.6 ps, 1.4%; branch 4 at q = (2/9, 1/9, 1/11), ×16, 58 cm⁻¹, 3.7 km/s, 1.0 ps, 1.4%. The modes nearest Γ also stand for the longer waves that the mesh misses, so their shares, and those of the lowest frequencies, depend on the mesh. The four-phonon rates are sampled at random, so the lifetime and share of a mode that is scattered mostly that way can be far off.", "It would be 49% higher without four-phonon scattering, the same with one isotope of each element, and the same by relaxation times, which treat every collision as resisting the flow. Tunnelling between modes gives 48% of it, or 0.36 W/(m K), which is left out of the shares of the heat above. Our own correction for the longest sound waves, which phono3py's mesh samples poorly, gives 5% of the conductivity. In grains of 100 nm, whose walls scatter every phonon, it is 0.73 W/(m K), or 97% as much. That includes 0.36 W/(m K) of tunnelling, which was calculated again with the walls' scattering added to the modes' widths. Of the heat in those grains, tunnelling aside, half is carried below 39 cm⁻¹ and nine tenths below 226, and the lowest three branches carry 64%. With tunnelling, the conductivity within such a grain is 0.82 W/(m K) along a, 0.82 along b and 0.55 along c. Tunnelling isn't calculated again for the mean values without four-phonon scattering and with one isotope of each element, but is held at 0.36 W/(m K).", "By the fitted force constants, the lowest optical mode at Γ is 42 cm⁻¹, moving the atoms mostly along c, with 40% of its kinetic energy on Ag, 30% on O and 30% on Se; and the lowest mode of the waves that double the cell, at the zone-boundary point q = (0, 0, 1), is 13 cm⁻¹, moving the atoms mostly along c, with 99% of its kinetic energy on Ag. Under 40 cm⁻¹ the fit can be off by tens of cm⁻¹, and can hide a weak instability. A mode can be low because its atoms are heavy, so these shares needn't show which atom is held most loosely.", "At 300 K its phonons are strongly damped. Heat then also shifts their frequencies, which is left out, and can change the value by a third or more.", "In its harmonic spectrum, by frozen waves, a mode at Γ or on the zone's boundary is too soft, beside the calculation's noise, to be sure of its frequency or that it's real.", "The remaining notes are on the crystal's structure and ground state.", "The crystal lies 29 meV per atom above another structure of this formula, a measured one (COD 7209359) in space group Fddd."]}, "run_times": {"this_property": ["Drawing of randomly displaced supercells: 2 s on 4 vCPUs (AMD EPYC).", "r²SCAN single point, 120 runs: from 9 s (21 atoms, 16 k-points) to 42 s (35 atoms, 12 k-points) on 4 vCPUs, summing to 39 min.", "r²SCAN single point, 32 runs: from 6 s (35 atoms, 16 k-points) to 29 s (35 atoms, 36 k-points) on 16 vCPUs, summing to 7.0 min.", "r²SCAN DFPT permittivity and Born charges with their ground state (7 atoms, 192 k-points, further k-points of its own for the field's response): 42 s on 4 vCPUs (Intel Xeon).", "phono3py and FourPhonon, phonon Boltzmann transport with three-phonon scattering and randomly sampled four-phonon processes, after a fit of force constants to given forces (7 atoms, 1,782 three-phonon q-points): 3.1 min on 16 vCPUs (Intel Xeon).", "Together these used 5.3 vCPU-hours."]}}